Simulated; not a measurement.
{"formula": "Li2PuTiF8", "space_group": "I-4", "property": "electric field gradients and quadrupole couplings", "method": {"name": "r²SCAN+U (U = 1 eV on Pu and 1.4 eV on Ti)", "program": "dft", "known_error": "In our tests on 74 crystals, none a known magnet or with a U, 83 quadrupole couplings lay typically 10% from the measured ones, but small ones can be far off, and in four salts with nearly degenerate d orbitals Fe's Mössbauer splittings were mostly 1.6 to 3 times too large."}, "notes": ["The gradients are for atoms at rest. Vzz is the tensor's principal value of largest size. A coupling is the size of eQVzz/h, for the isotope's tabulated quadrupole moment Q (Stone, IAEA, INDC(NDS)-0833, 2021). A site's number counts its element's sites in the structure's order.", "Spin–orbit coupling is left out, which can move the gradients at and beside Pu. In our tests it moved some heavy elements' by next to nothing, and Bi's in Bi₂Se₃ by over half.", "The remaining notes are on the crystal's structure and ground state.", "In our tests on five chlorides and bromides, the gap in r²SCAN with a U was up to 1.5 eV too narrow. We have tested no fluoride, whose gap may be several eV too narrow.", "With spin–orbit coupling a gap in r²SCAN+U is usually too narrow, so it needn't be nearer the real one than the gap without.", "r²SCAN+U can choose the wrong magnetic order, or give one to a crystal that really has none."], "caution": "The crystal's structure or ground state is in some doubt; see the notes after the results.", "values": {"sites": {"Li1": {"Vzz_1e21_V_per_m2": -0.019, "asymmetry": 0.65, "isotope": "7Li", "quadrupole_coupling_size_MHz": 0.018, "highest_NQR_line_MHz": 0.01}, "Li2": {"Vzz_1e21_V_per_m2": 0.21, "asymmetry": 0.11, "isotope": "7Li", "quadrupole_coupling_size_MHz": 0.206, "highest_NQR_line_MHz": 0.103}, "Pu": {"Vzz_1e21_V_per_m2": null}, "Ti": {"Vzz_1e21_V_per_m2": 9.31, "asymmetry": 0.09, "Vzz_axis": "along c", "isotope": "49Ti", "quadrupole_coupling_size_MHz": 55.6, "highest_NQR_line_MHz": 11.9}, "F1": {"Vzz_1e21_V_per_m2": 4.94, "asymmetry": 0.67}, "F2": {"Vzz_1e21_V_per_m2": 5.68, "asymmetry": 0.8}}}, "structure": {"cell": {"a": 5.135, "c": 10.558}, "sites": [["Li", "2a", 0, 0, 0], ["Li", "2c", 0, 0.5, 0.25], ["Pu", "2b", 0, 0, 0.5], ["Ti", "2d", 0, 0.5, 0.75], ["F", "8g", 0.1403, 0.288, 0.9086], ["F", "8g", 0.1872, 0.7801, 0.3229]], "relaxed_in": "r²SCAN+U (U = 1 eV on Pu and 1.4 eV on Ti)", "starting_structure": "a calculated one from the Alexandria database"}, "ground_state": {"method": "r²SCAN+U", "program": "dft", "energy_above_hull_meV_per_atom": 54, "magnetic_order": "ferromagnetic", "kind_of_order_is_decided_in_this_method": false}, "notes_on_the_results": {"notes": ["In 10²¹ V/m², Vzz comes out as −22.8 (asymmetry 0.72) at Pu. That isn't given as a value, since the f shell may be partly filled, and this calculation can't be relied on for which of its orbitals are filled.", "The gradients are those of the magnetic state, whose order, uneven filling of the orbitals or slight distortion can give a site a gradient or an asymmetry that the structure's symmetry forbids. Where it makes a site's atoms differ, the largest is given. Vzz runs from +5.48 to +5.68 at F2. An NQR line leaves out the hyperfine field of that order, which would split it.", "The remaining notes are on the crystal's structure and ground state.", "The ground state's moments on plutonium are the spins alone, without the orbital moments that spin–orbit coupling brings. The real moments on plutonium, and their order, may be quite different, or they may vanish.", "The magnetic order is undecided, since the lowest states are too close to rank with confidence.", "An order of the f orbitals strains the crystal by up to 0.6% and shifts atoms by up to 0.05 Å, which is averaged out in the structure that is given.", "The electrons with a U may settle in several states, and this is the lowest that a search found in this cell."]}, "run_times": {"this_property": ["r²SCAN+U single point with electric field gradients (12 atoms, 288 k-points, spin-polarised): 24 s on 16 vCPUs (AMD EPYC)."]}}